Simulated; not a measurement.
{"formula": "BaAu2ZnAl", "space_group": "I-4m2", "property": "electric field gradients and quadrupole couplings", "method": {"name": "r²SCAN", "program": "dft", "known_error": "These runs use's own PAW data, which differ from the ground state's."}, "notes": ["The gradients are for atoms at rest. Vzz is the tensor's principal value of largest size. A coupling is the size of eQVzz/h, for the isotope's tabulated quadrupole moment Q (Stone, IAEA, INDC(NDS)-0833, 2021).", "Spin–orbit coupling is left out, which can move the gradients at and beside Au. In our tests it moved some heavy elements' by next to nothing, and Bi's in Bi₂Se₃ by over half."], "caution": "Some of these results are doubtful; see the notes after them.", "structure": {"cell": {"a": 4.479, "c": 11.494}, "sites": [["Ba", "2a", 0, 0, 0], ["Au", "4e", 0, 0, 0.3674], ["Zn", "2c", 0, 0.5, 0.25], ["Al", "2d", 0, 0.5, 0.75]], "relaxed_in": "r²SCAN", "starting_structure": "a calculated one from the Alexandria database"}, "values": {"sites": {"Ba": {"Vzz_1e21_V_per_m2": 2.62, "asymmetry": 0.0, "isotope": "137Ba", "quadrupole_coupling_size_MHz": 15.0, "highest_NQR_line_MHz": 7.48}, "Au": {"Vzz_1e21_V_per_m2": 9.76, "asymmetry": 0.63, "Vzz_axis": "at right angles to c", "isotope": "197Au", "quadrupole_coupling_size_MHz": 129, "highest_NQR_line_MHz": 68.7}, "Zn": {"Vzz_1e21_V_per_m2": 2.66, "asymmetry": 0.0, "isotope": "67Zn", "quadrupole_coupling_size_MHz": 7.85, "highest_NQR_line_MHz": 2.36}, "Al": {"Vzz_1e21_V_per_m2": -1.16, "asymmetry": 0.0, "isotope": "27Al", "quadrupole_coupling_size_MHz": 4.12, "highest_NQR_line_MHz": 1.24}}}, "ground_state": {"method": "r²SCAN", "program": "dft", "energy_above_hull_meV_per_atom": 28, "magnetic_order": "none"}, "notes_on_the_results": {"notes": ["By Löwdin's projections in the DFT code, Au's d orbitals hold 9.67 electrons, and dxy + dx²−y² − (dxz + dyz)/2 − dz² is −0.02, with z along the axis of Vzz. These counts move charge from anions to cations, so they compare only between sites with like neighbours, and to about 0.03 electron. A positive imbalance makes Vzz more positive, but uneven p orbitals, which aren't counted, often outweigh it.", "The gradient at Au is less sure than the known error says. Those of linear gold(I) were 11 to 38% too small, and those of square-planar gold(III) up to 1.9 mm/s off, most of all where the measured one is near zero.", "At Ba, Zn and Al, a coarser mesh of k-points may change the gradient by up to a quarter, or by 0.04 × 10²¹ V/m² where it is small."]}, "run_times": {"this_property": ["r²SCAN single point with electric field gradients (5 atoms, 3,888 k-points): 66 s on 4 vCPUs (Intel Xeon).", "r²SCAN single point with electric field gradients on a coarser k-mesh as a check (5 atoms, 1,600 k-points): 59 s on 4 vCPUs (Intel Xeon).", "r²SCAN single point (5 atoms, 864 k-points): 23 s on 4 vCPUs (AMD EPYC).", "Together these used 9.9 vCPU-minutes."]}}